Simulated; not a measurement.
{"formula": "Mg2Ni3Si", "space_group": "R-3m", "property": "surface energy and work function", "of": {"face": "(0 1 -1 2)", "terminations": ["Mg, with 2 Ni at 0.84 Å beneath it as cut", "NiSi, with Mg at 0.85 Å beneath it as cut"]}, "method": {"name": "r²SCAN on a slab", "program": "dft", "known_error": "In our r²SCAN tests, work functions were 0.2 eV too low on average and up to 0.7 (37 faces of 16 crystals), and five elements' mean surface energies within 21% of measurement; compounds' are untested."}, "notes": ["The slab has no spin, so any moment that Ni would take up at the face is left out.", "The surface stress is rough: in our test on one face of a metal, it went from 0.8 to 1.9 N/m with the mesh and the thickness.", "The cut breaks 30.5 Mg–Ni (2.69 to 2.83 Å), 13.1 Mg–Si (2.89 Å), 8.7 Mg–Mg (2.75 to 3.00 Å), 8.7 Ni–Ni (2.47 Å) and 8.7 Ni–Si (2.32 Å) bonds per nm², for the two new faces together.", "The slab's two sides differ, so its energy and stress are their means, and any pair of numbers is in the order of the terminations.", "The slab is bare and stoichiometric. A learned potential (PET-OMat) chose its cut and starting positions, from which r²SCAN relaxed it, with its middle held. A reconstruction may have been missed, and no other thickness was tried."], "values": {"mean_surface_energy_J_per_m2": 1.9, "work_function_eV": [3.65, 4.59], "mean_tensile_surface_stress_averaged_over_directions_N_per_m": 1.5, "outer_atoms_move_out_from_slab_middle_A": [{"Mg": -0.03}, {"Ni": -0.12, "Si": -0.12}]}, "structure": {"cell": {"a": 4.949, "c": 10.97}, "sites": [["Mg", "6c", 0, 0, 0.3746], ["Ni", "9d", 0.5, 0, 0.5], ["Si", "3a", 0, 0, 0]], "relaxed_in": "r²SCAN", "starting_structure": "a calculated one from the Materials Project", "slab": {"atoms": 30, "thickness_A": 16.9, "surface_cell": {"a": 4.64, "b": 4.95, "gamma": 90.0}}}, "ground_state": {"method": "r²SCAN", "program": "dft", "energy_above_hull_meV_per_atom": 0, "magnetic_order": "none"}, "notes_on_the_results": {"notes": ["Another cut of this face gives 1.86 J/m²."]}, "run_times": {"this_property": ["The learned potential PET-OMat, first guess at the structure, which DFT may not use (6 atoms): 9 s on 4 vCPUs (AMD EPYC).", "The learned potential PET-OMat, screening and relaxations of candidate slabs, 3 runs (at most 112 atoms): from 28 s (1 face) to 2.5 min (12 faces) on 16 vCPUs, summing to 3.9 min.", "r²SCAN relaxation in a fixed cell, 6 runs (cell with vacuum): from 21 s (24 atoms, 64 k-points, 4 steps) to 2.0 min (60 atoms, 32 k-points, 4 steps) on 16 vCPUs (AMD EPYC), summing to 6.5 min.", "r²SCAN single point, 9 runs: from 26 s (24 atoms, 121 k-points, cell with vacuum) to 3.1 min (60 atoms, 72 k-points, cell with vacuum) on 16 vCPUs (AMD EPYC), summing to 12 min.", "r²SCAN single point, 3 runs (6 atoms): from 34 s (2,178 k-points) to 70 s (2,640 k-points) on 4 vCPUs (AMD EPYC), summing to 2.3 min.", "Together these used 6.2 vCPU-hours.", "These runs were for 6 cuts of its faces together."]}}